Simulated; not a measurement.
{"formula": "ScNbH4", "space_group": "P4/mmm", "property": "electric field gradients and quadrupole couplings", "method": {"name": "r²SCAN", "program": "dft", "known_error": "In our tests on 74 crystals, none a known magnet or with a U, 83 quadrupole couplings lay typically 10% from the measured ones, but small ones can be far off, and in four salts with nearly degenerate d orbitals Fe's Mössbauer splittings were mostly 1.6 to 3 times too large."}, "notes": ["The gradients are those of the magnetic state, whose order, uneven filling of the orbitals or slight distortion can give a site a gradient or an asymmetry that the structure's symmetry forbids.", "Our tests had no ²H."], "caution": "Some of these results are doubtful; see the notes after them.", "values": {"sites": null}, "structure": {"cell": {"a": 3.331, "c": 4.498}, "sites": [["Sc", "1a", 0, 0, 0], ["Nb", "1d", 0.5, 0.5, 0.5], ["H", "4i", 0, 0.5, 0.2659]], "relaxed_in": "r²SCAN", "starting_structure": "a calculated one, made by putting other elements into a structure from the Materials Project or the Crystallography Open Database and relaxing it with the learned potential PET-OMat"}, "ground_state": {"method": "r²SCAN", "program": "dft", "energy_above_hull_meV_per_atom": 18, "magnetic_order": "antiferromagnetic", "kind_of_order_is_decided_in_this_method": false}, "notes_on_the_results": {"notes": ["The gradients are for atoms at rest. Vzz is the tensor's principal value of largest size, in 10²¹ V/m², and η its asymmetry. C_Q is the size of eQVzz/h, for ⁹³Nb, which has spin 9/2 and Q = −320 mb (Stone, IAEA, INDC(NDS)-0833, 2021). None is given as a value, since a gradient at Nb didn't settle.", "The gradient at Nb didn't settle, since its Vzz of about −0.17 changes by 0.11 on a coarser mesh of k-points.", "Vzz at other sites: Sc −0.12, H −0.19 (with η = 0.83, so of unsure sign).", "At another element's site that isn't called unsure, a coarser mesh of k-points may change the gradient by up to a quarter, or by 0.04 × 10²¹ V/m² where it is small.", "The remaining notes are on the crystal's structure and ground state.", "The magnetic order is undecided, since the lowest states are too close to rank with confidence. Only some starts reach its moments, and DFT often gives such a metal moments that the real one lacks, so this one's may not be real."]}, "run_times": {"this_property": ["r²SCAN single point with electric field gradients, 2 runs (12 atoms, spin-polarised): 5 s (864 k-points) and 21 s (1,960 k-points) on 16 vCPUs."]}}